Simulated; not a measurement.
{"formula": "MgFeRhO4", "space_group": "P4_122", "property": "electric field gradients and quadrupole couplings", "method": {"name": "r²SCAN+U (U = 2.5 eV on Fe)", "program": "dft", "known_error": "In our tests on 74 crystals, none a known magnet or with a U, 83 quadrupole couplings lay typically 10% from the measured ones, but small ones can be far off, and in four salts with nearly degenerate d orbitals Fe's Mössbauer splittings were mostly 1.6 to 3 times too large."}, "notes": ["The gradients are for atoms at rest. Vzz is the tensor's principal value of largest size. A coupling is the size of eQVzz/h, for the isotope's tabulated quadrupole moment Q (Stone, IAEA, INDC(NDS)-0833, 2021). A site's number counts its element's sites in the structure's order.", "The gradients are those of the magnetic state, whose order, uneven filling of the orbitals or slight distortion can give a site a gradient or an asymmetry that the structure's symmetry forbids. Where it makes a site's atoms differ, the largest is given. An NQR line leaves out the hyperfine field of that order, which would split it.", "The remaining notes are on the crystal's structure and ground state.", "In our tests on oxides, the gap in r²SCAN with a U missed measured ones by 0.5 eV on average, and was about as often too wide as too narrow.", "r²SCAN+U can choose the wrong magnetic order, or give one to a crystal that really has none."], "caution": "Some of these results are doubtful; see the notes after them.", "structure": {"cell": {"a": 5.995, "c": 8.524}, "sites": [["Mg", "4c", 0.2539, 0.2539, 0.375], ["Fe", "4a", 0, 0.2465, 0], ["Rh", "4b", 0.5, 0.2437, 0], ["O", "8d", 0.0126, 0.2464, 0.7612], ["O", "8d", 0.249, 0.4767, 0.99]], "relaxed_in": "r²SCAN+U (U = 2.5 eV on Fe)", "starting_structure": "a calculated one from the Open Quantum Materials Database"}, "values": {"sites": {"Mg": {"Vzz_1e21_V_per_m2": 0.167, "asymmetry": 0.9, "Vzz_axis": "at 64° to its shortest bond (to O)", "isotope": "25Mg", "quadrupole_coupling_size_MHz": 0.806, "highest_NQR_line_MHz": 0.216}, "Fe": {"Vzz_1e21_V_per_m2": -0.36, "asymmetry": 0.74}, "Rh": {"Vzz_1e21_V_per_m2": -0.8, "asymmetry": 0.17}, "O1": {"Vzz_1e21_V_per_m2": 4.92, "asymmetry": 0.05, "isotope": "17O", "quadrupole_coupling_size_MHz": 3.05, "highest_NQR_line_MHz": 0.913}, "O2": {"Vzz_1e21_V_per_m2": -5.16, "asymmetry": 0.47, "isotope": "17O", "quadrupole_coupling_size_MHz": 3.19, "highest_NQR_line_MHz": 0.921}}}, "ground_state": {"method": "r²SCAN+U", "program": "dft", "energy_above_hull_meV_per_atom": 6, "magnetic_order": "antiferromagnetic"}, "notes_on_the_results": {"notes": ["Where the asymmetry is near 1, Vzz's sign and axis say little."]}, "run_times": {"this_property": ["r²SCAN+U single point with electric field gradients (56 atoms, 96 k-points, spin-polarised): 1.9 min on 16 vCPUs (AMD EPYC)."]}}